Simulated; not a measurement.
{"formula": "LaScIrO6", "space_group": "P-31c", "property": "band gap", "method": {"name": "HSE06, without phonons or spin–orbit coupling", "program": "dft", "known_error": "In our one test on a magnet of a 4d or 5d metal HSE06's gap was about 2 eV wider than the measured one, and in 44 magnetic insulators of 3d metals it missed by 0.7 eV on average."}, "notes": ["Whether the gap is direct is judged in the zone of the magnetic cell, which is twice as large as the crystal's primitive cell and folds its bands.", "Spin–orbit coupling, which is left out, may change this gap.", "The remaining notes are on the crystal's structure and ground state.", "The magnetic orders were compared without spin–orbit coupling, which is strong on Ir, and can change which is lowest.", "r²SCAN can choose the wrong magnetic order, or give one to a crystal that really has none."], "caution": "The crystal's structure or ground state is in some doubt; see the notes after the results.", "structure": {"cell": {"a": 5.294, "c": 10.319}, "sites": [["La", "2b", 0, 0, 0], ["Sc", "2c", "1/3", "2/3", 0.25], ["Ir", "2d", "2/3", "1/3", 0.25], ["O", "12i", 0.0238, 0.3765, 0.6442]], "relaxed_in": "r²SCAN", "starting_structure": "a calculated one from the Alexandria database"}, "values": {"band_gap_eV": 2.01, "gap_type": "indirect, but nearly direct", "least_direct_gap_eV": 2.03, "band_gap_with_spin_orbit_eV": null}, "ground_state": {"method": "r²SCAN", "program": "dft", "energy_above_hull_meV_per_atom": 20, "band_gap_eV": 0.85, "band_gap_with_spin_orbit_eV": 0.7, "magnetic_order": "antiferromagnetic", "kind_of_order_is_decided_in_this_method": false}, "notes_on_the_results": {"notes": ["HSE06 with spin–orbit coupling isn't set up here for magnets. The change that the coupling makes in r²SCAN would leave a gap of 1.87 eV, but what it does to this partly filled shell there needn't hold in HSE06.", "The remaining notes are on the crystal's structure and ground state.", "The magnetic order is undecided, since the states that were compared may fill their orbitals differently.", "The ground state's band edges weren't searched for again with spin–orbit coupling, so its gap with that may be too wide."]}, "run_times": {"this_property": ["HSE06 single point with band energies (36 atoms, 16 k-points, bands at 8 k-points, spin-polarised): 1.9 min on 16 vCPUs (AMD EPYC)."]}}